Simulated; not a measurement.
{"property": "adsorption energy", "adsorbate": "pyridine", "adsorbate_name": "pyridine", "adsorbate_formula": "C5H5N", "surface": "bare α-Al₂O₃(0001)", "series": ["Adsorption of aromatic rings on bare α-Al₂O₃(0001), changing the ring", "Adsorption of pyridine on bare oxides, changing the oxide", "Adsorption of pyridine on bare Al₂O₃, changing its form and face", "Adsorption of pyridine on α-Al₂O₃(0001), changing how the surface is ended"], "definition": "The energy of the slab with one adsorbate, less those of the relaxed clean slab and the free adsorbate, so that a negative one means binding. It has no zero-point, thermal or spin–orbit term.", "method": "Plane-wave PAW DFT, with a dipole correction and Gaussian smearing of 0.01 eV, extrapolated to none. r²SCAN+rVV10 relaxed the slabs at a cutoff of 570 eV with the Γ point. rev-vdW-DF2, RPBE-D3, HSE06-D3 and ωB97M-V are self-consistent single points on those structures, at 510 eV (570 for ωB97M-V). D3 is the dftd3 library's, with zero damping for RPBE and Becke–Johnson damping for HSE06. The free adsorbate is in a box, at Γ, relaxed from a conformer that the learned potential OrbMol chose. The DFT code's cutoffs are the middle of a smooth edge, and its single points have its search for lower electronic states. The slab's runs have no spin, and that with the adsorbate was tested for a magnetic state.", "slab": "The slab was cut from the bulk crystal, with 4 Al–O₃–Al layers, of which the lowest is held. Its back is bare and relaxed. Its cell has 56 Al and 84 O, and one adsorbate on one side, which is 0.73 per nm².", "search": "The learned potential PET-MAD with D3 and another learned potential proposed poses from 240 starts and 64 further moves. DFT took a few steps in 10 trials, and went on to relax 4. The search was for the whole molecule, and didn't look for its reactions, whose products may lie much lower. Starts were put in contact, so a barrier may lie between the gas and a structure here.", "known_errors": "Against 25 measured energies of small molecules on bare MgO, TiO₂ and ZnO, r²SCAN+rVV10 passed our check. It missed them by 0.12 eV on average (20% of their mean), always binding too strongly, and changes between like cases by 0.08 eV (23%). The other methods' errors in the energies were 9% in rev-vdW-DF2, 17% in RPBE-D3, 24% in HSE06-D3 and 19% in ωB97M-V. In 76 adsorptions of molecules on silicon and, less often, its oxide and nitride, mostly weak ones, the mean differences from our values corrected to CCSD(T) were 8% (0.05 eV) for r²SCAN+rVV10, 10% for rev-vdW-DF2, 12% for ωB97M-V, 15% for RPBE-D3 and 17% for HSE06-D3. In 70 random cases, two searches that were at least as thorough as this one differed by over 0.05 eV in five (by up to 1.2 eV, or about 50%), and in a sixth only one of them found a minimum with the molecule whole. So a lower structure is missed in a few per cent or more. In 25 cases, 1.3 to 2 times the area moved the energy by 0.02 eV on average (1%), and 0.19 at most. In 27 cases on nine crystalline faces, a slab half as thick again moved it by 0.01 eV on average (1%) and 0.08 at most, but on rutile TiO₂(110) the thickness moved it by up to 0.3 eV (12%).", "adsorption_energy_eV": {"r²SCAN+rVV10": -2.03, "rev-vdW-DF2": -1.88, "RPBE-D3": -1.82, "HSE06-D3": -2.13, "ωB97M-V": -2.03}, "agreement": "The 5 functionals agree on the sign. They span 0.31 eV, or 15% of r²SCAN+rVV10's value.", "log10_of_the_desorption_rate_per_s": {"about": "Only an estimate, which takes the binding energy for the barrier. Its prefactor of 1e16 per second is assumed, and could be off by two or three powers of ten. Each 0.1 eV of error in the energy is about another, and r²SCAN+rVV10 mostly binds too strongly, so the true rate is probably higher, and may lie outside the range. A reaction may come first.", "150 °C": {"r²SCAN+rVV10": -8, "range_over_the_functionals": [-9, -6]}, "300 °C": {"r²SCAN+rVV10": -2, "range_over_the_functionals": [-3, 0]}}, "in_r²SCAN+rVV10": {"geometry": {"about": "A bond here is a distance within 0.4 Å of the sum of two covalent radii, or 0.3 Å with H.", "binding": "Its N is bonded to 1 Al of the surface.", "bonds_to_the_surface": {"adsorbate N (which had bonds to 2 C) to surface Al (which had bonds to 3 O)": {"ang": [1.95], "bond_index_ICOBI": [0.43]}}, "height_of_its_lowest_N_over_the_outermost_Al_and_O_ang": 2.36, "angles_free_and_adsorbed_deg": {"at its bonded N": [[117.1], [120.3]]}, "largest_move_in_the_slab_but_for_H_ang": {"Al": 0.31}, "shortest_distance_to_its_periodic_images_ang": 8.34}, "parts_of_the_energy_eV": {"straining_the_slab": 0.33, "straining_the_adsorbate": 0.04, "joining_the_two_in_those_shapes": -2.4}, "rVV10's_term_within_the_whole_eV": -0.25, "bader_charges_e": {"net_on_the_adsorbate's_atoms": 0.03, "at_its_closest_bonds_before_and_after": {"adsorbate N (which had bonds to 2 C)": [-1.24, -1.46], "surface Al (which had bonds to 3 O)": [2.55, 2.57]}}, "dipole_of_the_free_adsorbate_debye": 2.27, "shift_of_the_vacuum_level_on_adsorption_eV": -1.2, "structure": {"about": "In Å, from the slab's nearest atom, with z along the outward normal.", "cell_ang": [[12.576, 0.0, 0.0], [-6.288, 10.891, 0.0], [0.0, 0.0, 28.0]], "adsorbate": ["C 0.21 0.26 4.69", "C 0.64 1.32 3.89", "C 0.53 1.20 2.52", "N 0.03 0.10 1.95", "C -0.38 -0.93 2.71", "C -0.30 -0.88 4.09", "H 0.28 0.33 5.77", "H 1.04 2.22 4.32", "H 0.84 1.98 1.83", "H -0.77 -1.78 2.17", "H -0.64 -1.72 4.67"], "nearest_atoms_of_the_slab": ["Al 0.00 0.00 0.00", "O -0.26 1.63 -0.48", "O 2.29 2.04 -0.43", "O -1.27 -1.06 -0.46", "O 1.54 -0.58 -0.48", "O 0.68 4.07 -0.43", "O 0.62 -3.01 -0.43", "O -2.00 -3.69 -0.44", "Al 0.89 2.57 -1.59", "Al -0.89 -2.57 -1.31", "Al 3.60 3.11 -0.40", "O -2.90 0.96 -0.43", "Al -0.90 4.66 -0.38"]}}, "orbital_levels_from_the_vacuum_eV": {"about": "A thin slab's edges differ from a thick crystal's, and may be those of either face. An empty level within 1.2 eV of the vacuum is left out.", "r²SCAN+rVV10": {"clean_slab_over_the_whole_zone": {"highest_filled": -6.63, "lowest_empty": -1.29}, "free_adsorbate": {"highest_filled": -6.22, "lowest_empty": -1.66}, "with_the_adsorbate_on_the_mesh": {"highest_filled": -5.37, "lowest_empty": -2.27, "shares_of_those_on_the_adsorbate": [0.0, 0.98]}}, "HSE06": {"clean_slab_over_the_whole_zone": {"highest_filled": -7.37}, "free_adsorbate": {"highest_filled": -7.09, "lowest_empty": -1.31}, "with_the_adsorbate_on_the_mesh": {"highest_filled": -6.13, "lowest_empty": -1.89, "shares_of_those_on_the_adsorbate": [0.0, 0.98]}}}, "runs_below": "They are those on the slab with its adsorbate, and any that ran out of memory. The references' had like inputs, and are left out with their warnings. The first steps were stopped after six on purpose, which the DFT code can call a failure.", "run_times": ["relaxations with a learned potential, and not DFT (151 atoms): 36 s on one shared H100.", "search for poses with the learned potential PET-MAD-S 1.6.0 and D3 (151 atoms): 2,839 s on 16 vCPUs (AMD EPYC).", "r²SCAN+rVV10 first steps from several poses in the DFT code, 3 runs (151 atoms): 198 to 386 s each on 8 vCPUs (AMD EPYC).", "r²SCAN+rVV10 relaxation, 4 runs (151 atoms): 203 to 281 s each on 8 vCPUs (AMD EPYC).", "r²SCAN+rVV10 single point (151 atoms): 374 s on 8 vCPUs (AMD EPYC).", "rev-vdW-DF2 and RPBE single points (151 atoms): 39 s on 8 vCPUs (AMD EPYC).", "HSE06 single point (151 atoms): 19 s on one H200.", "ωB97M-V single point (151 atoms): 22 s on one H200."]}